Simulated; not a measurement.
{"formula": "Ca3Ni4Sn2", "space_group": "C2/m", "property": "optical response and colour of a metal", "method": {"name": "r²SCAN", "program": "dft", "known_error": "In our tests on 21 metals, its reflectance near 633 nm missed the measured one by 4 percentage points in the median, but by 19 to 28 in copper, TiN and AuAl₂, and in an earlier test by 38 in VN."}, "notes": ["The spectrum is that of independent particles, without local fields or spin–orbit coupling. The free electrons' damping isn't calculated, but taken as 0.1 eV. The transitions between bands are smeared by 0.1 eV, and their lifetimes, which would smooth peaks and dips, are left out.", "A reflectance is a flat surface's at normal incidence, and the colour is that of its mirror reflection in daylight. They and ε are means over polarisations. The film is free-standing and has that mean ε, and the sunlight is AM1.5G. The sphere is far smaller than the wavelength, and a value for a range is a mean over photon energy.", "The lowest plasmon is taken as the first energy at which ε₁ rises through zero with an ε₂ under 2, or under 5 if that zero is sharp. The strongest peak of energy loss can lie far higher. Over 8 eV ε₁ often grazes zero, so the plasmon can be many eV wide, and another zero could have counted. Its energy hasn't been tested against measurement."], "values": {"unscreened_plasma_energy_of_free_electrons_eV": 3.65, "least_unscreened_plasma_energy_over_polarisations_eV": 1.93, "polarisation_of_plasmon_and_onset": "in the direction in which the crystal conducts best", "lowest_plasmon_eV": 12.1, "interband_onset_eV": null, "reflectance_percent": {"450 nm": 48, "550 nm": 47, "633 nm": 51, "650 nm": 51}, "permittivity_at_633_nm": {"ε1": -2.0, "ε2": 13}, "interband_ε2": {"0.5 eV": 53, "0.75 eV": 35, "1 eV": 22, "1.25 eV": 17, "1.5 eV": 15, "2 eV": 12, "3 eV": 7.6, "5 eV": 4.9}, "plasmonic_quality_−ε1/ε2_at_633_nm": 0.16, "colour_CIELAB": {"L*": 75, "a*": 2, "b*": 0, "C*": 2}, "sunlight_absorbed_by_an_opaque_piece_percent": 44, "daylight_through_a_10_nm_film_percent": 36, "width_of_hyperbolic_range_eV": 0.0, "absorption_of_a_small_sphere_in_water_um2_per_um3": {"400 to 700 nm": 25, "700 to 1350 nm": 6.9}, "mean_interband_ε2_from_800_to_2500_nm": 26}, "structure": {"cell": {"a": 10.337, "b": 4.298, "c": 8.341, "beta": 100.11}, "sites": [["Ca", "2a", 0, 0, 0], ["Ca", "4i", 0.374, 0, 0.6168], ["Ni", "4i", 0.0828, 0, 0.6291], ["Ni", "4i", 0.2554, 0, 0.917], ["Sn", "4i", 0.3226, 0, 0.224]], "relaxed_in": "r²SCAN", "starting_structure": "a calculated one from the Alexandria database"}, "ground_state": {"method": "r²SCAN", "program": "dft", "energy_above_hull_meV_per_atom": 73, "magnetic_order": "none"}, "notes_on_the_results": {"notes": ["The free electrons' plasma energy is 3.65 eV (5.1 along b, 3.1 at 27° from c and 1.9 at 17° from a). The plasmon is given for light polarised in the direction in which the crystal conducts best. That polarisation's ε₁ first rises through zero at 3.38 eV, but with an ε₂ of 5.9 that is too damped to count as a plasmon. The lowest zero that is sharp, or has little loss, is the plasmon at 12.10 eV.", "For light polarised in the direction in which the crystal conducts best, the ε₂ of the transitions between bands is already over 1 at 0.3 eV, the lowest energy that is looked at, so no onset is given. A clear window, in which it stays under 1 just above the plasmon, is looked for only where the plasmon lies under 5 eV.", "At 633 nm, by axis, ε is −5.5 + 16i at 31° from c, −3.5 + 9.2i along b and 2.9 + 13i at 21° from a. Depending on the polarisation, the reflectance runs from 44 to 57%, a contrast of 14 points by the unrounded values.", "The absorption of a small sphere of it in water has no strong, clear peak between 0.5 and 5 eV, but rises to 74 μm² per μm³ by 5 eV. The sphere's plasmon needs ε₁ near −3.5 and a small ε₂.", "From 3.15 eV to 7.09 eV, ε₁ is negative for one polarisation and positive for another, and that is the widest of several such stretches. But to count as hyperbolic it has to be larger in size than ε₂ in both, and no such range is 0.05 eV wide. Within that stretch it comes nearest at 3.72 eV, where ε is −1.7 + 5.4i at 34° from c and 1.7 + 6.2i at 23° from a."]}, "run_times": {"this_property": ["r²SCAN single point with independent-particle optics (9 atoms, 360 k-points, 180-point k-mesh for the optics, 155 bands, k·p interpolation between the k-points): 2.4 min on 4 vCPUs (AMD EPYC)."]}}